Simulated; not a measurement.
{"material": "amorphous SiO₂/largely crystalline HfO₂ with an oxide layer of W, at 10.9×10¹⁴ cations/cm²", "family": "thinner and thicker dipole layers between amorphous silica and largely crystalline hafnia", "design": {"dopant": "W", "codopant": null, "share": 50, "cations": 12}, "added_cations_1e14_per_cm2": {"W": 10.88}, "method": "Learned potentials made this structure. NEP89 quenched the two films, and PET-MAD relaxed them, and then, with every mass set to 25 u, melted the middle of the stack at 5000 K, held it at 3200 K for 4.5 ps, cooled it to 1400 K in 9 ps and then to 100 K, and relaxed it. r²SCAN at 500 eV (PAW, Γ point, dipole correction) then relaxed it for up to 12 steps, towards 0.12 eV/Å. Atoms tagged 0 stayed where the potentials put them, and those tagged 2 moved as one body. The undoped stacks' and crystalline oxides' values were calculated beforehand in the DFT code, with the same PAW files. A threshold shift is the vacuum step of a blank, which is the same stack with a layer of HfO₂, less this stack's. Each film's order is measured by the strongest Bragg peak of its outermost 12 cations, which is 1 in a perfect crystal. With only that many atoms, even a glass has a sizeable peak by chance. They are mostly atoms that are held during the melt, so either film can be less ordered nearer the layer. A cell counts only if a chain of bonds to oxygen joins the silica to the hafnia. By our own rule, a bond is within 1.25 times the sum of two covalent radii, or 3.1 Å for Ag, Cd, Hg, Tl, Pb, Bi and Po. This test wasn't applied to the blank's cells, or to those of the check against measurements. The blank's layer has as many cations as this one. What HSE06 adds to the blank is taken from a blank with eight.", "check_against_measurements": "At this dose the method failed its check. With La, Al and Y, mean shifts from the blank were 0.37 V off, where predicting no shift gives 0.29, though the three came out in the measured order. From the stack with no layer, which wasn't the check's zero, they were 0.20 V off. The measured values were interpolated or scaled from other doses, and the other elements and quantities are unchecked at this one. No measured shift was compared for W.", "limits": "There is no silicon channel, gate metal or fixed charge, and the layer was put at the interface by hand. The potentials have no explicit long-range electrostatics. PET-MAD's energies favour large dipoles more than r²SCAN's do, so it probably exaggerates differences between layers. The slab's free faces can set its gap. The melt's height is fixed by an assumed volume for each oxide, which the added thickness mostly repeats.", "zero_of_the_shifts": "The blank only adds HfO₂ to HfO₂, which should shift nothing, yet its vacuum step lies 0.41 ± 0.05 V from that of the stack with no layer, for an unknown cause. So the zero of these shifts is unsure by about that much, and those from the blank were mostly more negative than the measured ones. This layer's mean shift is negative from the blank and positive from the stack with no layer, so the calculation doesn't show which way it moves a threshold.", "threshold_shift_of_all_cells_V": {"mean": -0.392, "standard_error": 0.086, "cells": 108, "mean_from_the_stack_with_no_layer": 0.01}, "r2SCAN": {"vacuum_step_hafnia_less_silica_eV": -1.271, "slab_gap_eV": 2.863, "highest_filled_state_shares": {"O": 0.95, "Si": 0.0, "Hf": 0.05, "W": 0.0}, "lowest_empty_state_shares": {"O": 0.36, "Si": 0.0, "Hf": 0.01, "W": 0.63}, "threshold_shift_V": -0.086, "largest_force_left_eV_per_angstrom": 0.39, "dopants": {"W": {"effective_coordination_number": 4.23, "oxygen_bond_angstrom": 1.819, "share_of_its_oxygens_on_Si": 0.05, "share_of_its_oxygens_on_Hf": 0.2}}, "strongest_Bragg_peak_of_the_outermost": {"Hf": 1.0, "Si": 0.53}, "fewest_bonds_to_cut_to_part_the_films": 2, "Si_O_Si_bridges": 47, "oxygens_on_one_Si": 2, "O_O_bonds": 0}, "structure_from_the_learned_potentials": {"cell_angstrom": [10.5, 10.5, 33.0], "elements": "O Si O Si O O O Si Si Si Si O O O O O O O Si O O O O O O O O Si Si O O O Si Si Si Si O O O O O Si O Si Si O O Si O O O Si Si Si O O Si O O O O O O O O O O Si Si O O Si O O O O Hf O Hf O Hf O O O O O O O Hf O O O O Hf O Hf Hf Hf Hf Hf O O O O O O O O Hf Hf O O O O O O O O Hf Hf O O Hf O Hf O O Hf O Hf O Hf O O Hf O Hf O Hf Hf O Hf O O W O O W O O O O O O O O O O O O O W O W O O O W O W O O W O W W O O O O O O W O O O O W O O O W", "tags": "111000110111011110001100110111010010110011110001111000000001000001000001122112111111121221121221221122221211112111222112122222222112112122121122111111111111111111111111111111111111111111111111", "positions_angstrom": [[6.489, 5.29, 14.826], [3.232, 1.987, 12.111], [6.271, 2.383, 10.042], [8.991, 2.382, 6.497], [5.299, 9.043, 7.396], [9.316, 6.219, 5.411], [3.444, 8.74, 11.883], [8.746, 2.325, 11.724], [4.609, 7.704, 7.979], [2.203, 4.751, 11.528], [6.003, 2.594, 11.658], [1.825, 10.168, 10.325], [9.418, 9.768, 7.758], [8.903, 3.946, 11.686], [7.073, 5.46, 9.904], [2.85, 6.246, 11.512], [4.445, 5.1, 9.652], [3.86, 3.095, 8.284], [1.38, 1.75, 6.856], [6.755, 5.609, 5.404], [2.869, 3.555, 12.42], [4.276, 7.794, 9.565], [10.026, 8.776, 5.41], [5.055, 3.831, 6.145], [5.74, 4.178, 11.786], [8.683, 1.575, 10.258], [8.08, 2.36, 7.851], [3.956, 7.4, 11.126], [9.818, 5.258, 11.406], [9.531, 6.75, 12.014], [10.437, 7.407, 7.609], [7.321, 2.082, 12.437], [5.292, 5.45, 6.077], [2.692, 6.386, 6.428], [2.609, 0.812, 9.5], [8.342, 5.941, 9.037], [5.378, 6.722, 11.548], [9.702, 5.496, 9.8], [0.071, 2.704, 6.769], [8.96, 0.892, 5.792], [2.017, 4.325, 9.957], [2.14, 9.724, 11.861], [0.711, 4.87, 12.079], [9.953, 8.3, 11.714], [9.948, 10.167, 6.26], [8.339, 5.241, 7.596], [8.464, 3.611, 5.578], [7.434, 1.628, 9.164], [8.706, 9.06, 12.457], [0.839, 8.871, 12.363], [4.809, 1.793, 12.379], [4.161, 2.634, 6.762], [5.199, 0.071, 7.911], [8.218, 5.172, 5.977], [0.951, 0.298, 6.258], [2.693, 2.35, 6.09], [10.4, 7.28, 5.978], [2.547, 5.174, 7.521], [3.906, 0.121, 8.889], [10.12, 8.616, 10.122], [8.208, 7.57, 8.878], [5.4, 6.366, 7.444], [3.919, 6.022, 5.394], [6.625, 0.3, 8.619], [1.715, 1.569, 8.419], [3.047, 1.946, 10.525], [4.995, 1.237, 6.785], [9.597, 8.398, 8.608], [3.162, 4.442, 8.849], [3.12, 7.67, 7.322], [1.366, 6.71, 5.576], [5.68, 5.358, 10.696], [5.332, 4.454, 22.031], [1.775, 9.705, 27.602], [1.776, 6.207, 27.606], [9.879, 1.662, 12.689], [3.93, 4.444, 23.462], [1.773, 2.705, 27.602], [6.529, 9.598, 22.268], [0.074, 6.145, 23.901], [4.032, 0.97, 23.447], [2.749, 0.996, 21.759], [2.81, 2.651, 23.673], [5.305, 6.207, 23.948], [6.947, 3.435, 19.803], [4.18, 4.458, 25.593], [7.812, 7.932, 21.992], [9.429, 4.463, 25.591], [2.926, 7.956, 27.178], [5.316, 7.958, 22.059], [0.063, 9.722, 23.93], [9.433, 7.955, 25.593], [4.501, 5.948, 16.747], [2.922, 0.956, 27.175], [6.7, 0.958, 25.789], [1.3, 6.095, 22.207], [0.34, 9.705, 26.073], [5.59, 6.207, 26.077], [3.928, 7.913, 23.492], [9.212, 7.969, 23.469], [9.426, 0.962, 25.59], [1.455, 4.458, 25.788], [9.466, 9.709, 27.541], [9.464, 2.71, 27.542], [8.072, 6.223, 23.802], [9.468, 6.207, 27.548], [1.255, 4.237, 18.022], [0.217, 7.932, 22.094], [1.286, 9.682, 22.119], [9.194, 4.458, 23.468], [6.704, 4.459, 25.787], [0.069, 4.41, 21.954], [0.078, 2.721, 23.914], [6.549, 6.183, 20.152], [4.176, 0.957, 25.592], [7.027, 6.207, 27.605], [4.217, 9.708, 27.55], [2.76, 6.244, 23.673], [6.587, 2.828, 22.133], [8.171, 0.958, 27.174], [2.559, 4.455, 21.93], [4.217, 6.205, 27.546], [8.176, 7.956, 27.177], [1.46, 7.957, 25.786], [2.922, 4.455, 27.176], [7.024, 2.709, 27.604], [6.707, 7.956, 25.788], [5.586, 2.708, 26.076], [7.026, 9.706, 27.603], [9.284, 0.984, 23.463], [0.212, 0.943, 22.026], [5.588, 9.706, 26.077], [8.033, 2.624, 23.56], [8.06, 9.844, 23.575], [0.337, 2.708, 26.073], [2.591, 9.083, 15.988], [8.174, 4.458, 27.176], [1.451, 0.956, 25.786], [1.397, 2.756, 22.186], [0.339, 6.208, 26.077], [5.331, 2.727, 23.908], [6.632, 6.231, 22.325], [4.182, 7.963, 25.595], [4.214, 2.707, 27.545], [8.973, 2.483, 17.151], [6.947, 5.443, 17.483], [2.609, 7.358, 17.89], [1.234, 10.203, 16.584], [2.787, 9.632, 23.466], [7.668, 10.189, 18.12], [9.318, 1.578, 18.846], [6.651, 9.874, 20.202], [10.483, 6.531, 17.275], [5.534, 0.981, 22.091], [9.12, 5.599, 19.744], [1.277, 6.388, 19.922], [0.182, 9.158, 17.38], [7.318, 2.158, 17.084], [6.205, 9.813, 13.587], [8.551, 0.108, 14.828], [4.844, 7.674, 15.145], [7.734, 9.262, 14.05], [2.239, 6.411, 15.082], [6.172, 6.477, 15.992], [9.2, 2.869, 15.283], [2.156, 0.665, 17.858], [0.746, 10.47, 14.746], [7.453, 5.023, 19.201], [2.715, 7.704, 21.571], [2.592, 0.961, 19.723], [9.123, 4.123, 17.883], [2.464, 0.634, 12.668], [0.225, 5.485, 18.591], [4.452, 8.634, 19.391], [10.401, 1.642, 14.498], [5.939, 9.392, 18.371], [7.442, 7.797, 15.163], [7.818, 4.542, 21.977], [5.04, 10.279, 17.233], [8.056, 1.113, 21.431], [10.43, 1.274, 16.549], [1.274, 2.618, 14.459], [3.277, 7.283, 16.092], [4.275, 1.217, 19.529], [1.957, 9.733, 20.107], [1.633, 2.442, 20.067], [5.282, 9.695, 23.955], [8.416, 0.262, 19.78], [3.998, 5.973, 19.794], [6.36, 7.883, 17.575], [9.586, 9.609, 20.206], [3.109, 7.394, 19.707]]}, "structure_after_r2SCAN": {"cell_angstrom": [10.5, 10.5, 33.0], "elements": "O Si O Si O O O Si Si Si Si O O O O O O O Si O O O O O O O O Si Si O O O Si Si Si Si O O O O O Si O Si Si O O Si O O O Si Si Si O O Si O O O O O O O O O O Si Si O O Si O O O O Hf O Hf O Hf O O O O O O O Hf O O O O Hf O Hf Hf Hf Hf Hf O O O O O O O O Hf Hf O O O O O O O O Hf Hf O O Hf O Hf O O Hf O Hf O Hf O O Hf O Hf O Hf Hf O Hf O O W O O W O O O O O O O O O O O O O W O W O O O W O W O O W O W W O O O O O O W O O O O W O O O W", "tags": "111000110111011110001100110111010010110011110001111000000001000001000001122112111111121221121221221122221211112111222112122222222112112122121122111111111111111111111111111111111111111111111111", "positions_angstrom": [[6.484, 5.708, 14.876], [3.261, 2.002, 12.107], [6.282, 2.383, 10.044], [8.991, 2.382, 6.497], [5.299, 9.043, 7.396], [9.316, 6.219, 5.411], [3.479, 8.756, 11.868], [8.78, 2.379, 11.685], [4.609, 7.704, 7.979], [2.208, 4.767, 11.516], [6.034, 2.603, 11.661], [1.833, 10.179, 10.326], [9.418, 9.768, 7.758], [8.893, 4.001, 11.658], [7.071, 5.456, 9.892], [2.848, 6.264, 11.499], [4.444, 5.093, 9.658], [3.86, 3.095, 8.284], [1.38, 1.75, 6.856], [6.755, 5.609, 5.404], [2.892, 3.574, 12.39], [4.281, 7.795, 9.559], [10.026, 8.776, 5.41], [5.055, 3.831, 6.145], [5.769, 4.185, 11.793], [8.699, 1.594, 10.24], [8.08, 2.36, 7.851], [3.967, 7.404, 11.117], [9.826, 5.305, 11.404], [9.547, 6.798, 12.014], [10.437, 7.407, 7.609], [7.37, 2.105, 12.421], [5.292, 5.45, 6.077], [2.692, 6.386, 6.428], [2.616, 0.822, 9.501], [8.342, 5.941, 9.037], [5.382, 6.723, 11.536], [9.715, 5.537, 9.797], [0.071, 2.704, 6.769], [8.96, 0.892, 5.792], [2.01, 4.333, 9.95], [2.175, 9.735, 11.854], [0.717, 4.895, 12.073], [9.985, 8.34, 11.711], [9.948, 10.167, 6.26], [8.339, 5.241, 7.596], [8.464, 3.611, 5.578], [7.439, 1.629, 9.161], [8.775, 9.158, 12.457], [0.88, 8.878, 12.359], [4.836, 1.808, 12.378], [4.161, 2.634, 6.762], [5.199, 0.071, 7.911], [8.218, 5.172, 5.977], [0.951, 0.298, 6.258], [2.693, 2.35, 6.09], [10.4, 7.28, 5.978], [2.547, 5.174, 7.521], [3.906, 0.121, 8.889], [10.132, 8.632, 10.116], [8.208, 7.57, 8.878], [5.4, 6.366, 7.444], [3.919, 6.022, 5.394], [6.625, 0.3, 8.619], [1.715, 1.569, 8.419], [3.07, 1.952, 10.521], [4.995, 1.237, 6.785], [9.597, 8.398, 8.608], [3.162, 4.442, 8.849], [3.12, 7.67, 7.322], [1.366, 6.71, 5.576], [5.684, 5.354, 10.694], [5.475, 4.418, 22.132], [1.923, 9.683, 27.709], [1.924, 6.185, 27.713], [9.978, 1.771, 12.605], [4.072, 4.433, 23.564], [1.921, 2.682, 27.71], [6.656, 9.505, 22.288], [0.218, 6.152, 23.985], [4.194, 0.915, 23.544], [2.915, 0.893, 21.828], [2.978, 2.608, 23.729], [5.449, 6.174, 24.048], [7.132, 3.689, 19.521], [4.328, 4.435, 25.7], [7.96, 7.891, 22.093], [9.578, 4.441, 25.698], [3.074, 7.934, 27.285], [5.448, 7.888, 22.151], [0.209, 9.706, 24.04], [9.581, 7.933, 25.7], [4.683, 6.318, 16.931], [3.07, 0.933, 27.282], [6.849, 0.936, 25.896], [1.447, 6.093, 22.298], [0.488, 9.683, 26.18], [5.739, 6.185, 26.184], [4.084, 7.881, 23.611], [9.357, 7.955, 23.556], [9.574, 0.94, 25.697], [1.603, 4.435, 25.895], [9.614, 9.687, 27.648], [9.612, 2.688, 27.649], [8.22, 6.198, 23.891], [9.616, 6.185, 27.655], [1.415, 4.238, 18.141], [0.331, 7.946, 22.165], [1.456, 9.67, 22.278], [9.351, 4.447, 23.569], [6.853, 4.436, 25.894], [0.228, 4.396, 22.053], [0.257, 2.716, 24.008], [6.758, 6.307, 20.262], [4.324, 0.934, 25.699], [7.175, 6.184, 27.712], [4.365, 9.686, 27.657], [2.896, 6.228, 23.776], [6.741, 2.805, 22.367], [8.32, 0.935, 27.281], [2.709, 4.452, 22.029], [4.365, 6.182, 27.653], [8.324, 7.934, 27.284], [1.608, 7.934, 25.894], [3.07, 4.432, 27.284], [7.172, 2.687, 27.711], [6.855, 7.933, 25.895], [5.735, 2.686, 26.183], [7.174, 9.684, 27.71], [9.465, 0.991, 23.594], [0.359, 0.92, 22.128], [5.736, 9.684, 26.184], [8.196, 2.611, 23.763], [8.223, 9.899, 23.516], [0.485, 2.685, 26.18], [2.411, 9.184, 16.027], [8.322, 4.435, 27.283], [1.599, 0.934, 25.893], [1.555, 2.748, 22.279], [0.487, 6.186, 26.184], [5.478, 2.71, 24.042], [6.782, 6.176, 22.413], [4.33, 7.94, 25.702], [4.362, 2.684, 27.652], [9.042, 2.817, 17.022], [7.221, 5.916, 17.466], [2.739, 7.589, 18.035], [1.079, 10.324, 16.619], [2.943, 9.618, 23.638], [7.173, 10.98, 18.179], [9.23, 1.867, 18.673], [6.836, 9.958, 20.3], [10.859, 6.648, 17.348], [5.714, 0.965, 22.21], [9.344, 5.668, 19.801], [1.478, 6.413, 20.034], [-0.048, 9.297, 17.335], [7.378, 2.724, 16.786], [6.227, 9.946, 13.471], [8.51, 0.447, 14.713], [4.887, 8.044, 15.261], [7.777, 9.526, 13.995], [2.474, 6.507, 15.218], [6.28, 6.872, 16.084], [9.426, 3.134, 15.149], [2.026, 0.665, 17.986], [0.66, 10.546, 14.743], [7.661, 5.294, 19.154], [2.845, 7.761, 21.716], [2.662, 0.871, 19.787], [9.311, 4.447, 17.738], [2.494, 0.643, 12.658], [0.443, 5.558, 18.65], [4.543, 8.775, 19.604], [10.496, 1.779, 14.421], [5.734, 9.791, 18.418], [7.544, 8.168, 15.223], [7.963, 4.481, 22.083], [4.657, 10.24, 17.167], [8.201, 1.501, 21.369], [10.452, 1.476, 16.48], [1.458, 2.612, 14.376], [3.37, 7.538, 16.203], [4.381, 0.964, 19.474], [1.961, 9.712, 20.204], [1.832, 2.404, 20.167], [5.452, 9.654, 24.038], [8.325, 0.618, 19.76], [4.189, 6.088, 19.862], [6.451, 8.36, 17.69], [9.528, 9.936, 19.956], [3.255, 7.489, 19.83]]}, "notes_on_the_results": {"note": "This is one small cell. Its step scatters from cell to cell by 0.6 to 1.2 V, depending on the layer, so only the mean of many is a prediction. A state's shares are as the DFT code divides it among the atoms, and another division would give other shares. In 25 of the 108 cells in the mean, cutting 3 bonds or fewer would part the two films. The other 83 have a mean shift of −0.36 ± 0.10 V."}, "run_times": ["melt and quench of 2 cells with the learned potential PET-MAD, 64 runs (192 atoms): 2,823 to 6,207 s each on 4 vCPUs (AMD EPYC, Intel Xeon).", "r²SCAN relaxation, 128 runs (192 atoms): 179 to 1,510 s each on 16 vCPUs (AMD EPYC, Intel Xeon).", "HSE06 single point, 4 runs (192 atoms): 663 to 1,367 s each on 16 vCPUs (AMD EPYC, Intel Xeon)."]}